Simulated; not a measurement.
{"formula": "Ag5InSn", "space_group": "C2/c", "property": "plasma frequency and Fermi velocity", "method": {"name": "r²SCAN", "program": "The DFT code and BoltzTraP2 26.3.1", "known_error": "In our tests on 28 metals, its plasma frequencies missed the measured ones by 13% in the median and were mostly too high, most of all in the magnets Fe and FeSn, at 1.7 and 2.6 times the measured."}, "notes": ["BoltzTraP2 interpolated the bands from 4704 irreducible k-points. The sums over the Fermi surface are at 300 K, without spin–orbit coupling. The plasma frequency is Drude's, unscreened. All electrons are taken to have one mean free path λ, which isn't calculated. Correlations that make electrons heavier are left out.", "The remaining notes are on the crystal's structure and ground state.", "r²SCAN puts grey tin, the reference for Sn, about 0.1 eV per atom too far below white tin, the metal (against the real difference in Mehl et al., arXiv:2010.07168). So a metal's formation energy can be about 0.1 eV too high for each Sn atom, as our fit to measured intermetallics also finds, with a wide scatter. That changes its energy above the hull only where elemental Sn is a competing phase."], "values": {"plasma_frequency_eV": 5.85, "rms_fermi_velocity_1e5_m_per_s": 9.93, "resistivity_times_mean_free_path_1e-16_ohm_m2": 15.1, "lowest_plasma_frequency_eV": 5.17, "highest_plasma_frequency_eV": 6.35, "resistivity_times_mean_free_path_along_best_axis_1e-16_ohm_m2": 13.6, "resistivity_times_mean_free_path_along_worst_axis_1e-16_ohm_m2": 18.3}, "structure": {"cell": {"a": 12.359, "b": 8.051, "c": 5.473, "beta": 98.98}, "sites": [["Ag", "4e", 0, 0.609, 0.25], ["Ag", "8f", 0.1027, 0.0607, 0.6552], ["Ag", "8f", 0.1917, 0.4073, 0.5219], ["In", "4e", 0, 0.2556, 0.25], ["Sn", "4c", 0.25, 0.25, 0]], "relaxed_in": "r²SCAN", "starting_structure": "a calculated one from the Alexandria database"}, "ground_state": {"method": "r²SCAN", "program": "dft", "energy_above_hull_meV_per_atom": 42, "magnetic_order": "none"}, "notes_on_the_results": {"notes": ["The plasma frequency is 6.35 eV at 26° from [101], 5.95 along b and 5.17 at 17° from [10−1], with a root mean square of 5.85. On their own k-mesh, these sums have 0.25 states per eV and atom at the Fermi level.", "The resistivity times λ is 13.6 × 10⁻¹⁶ Ω m² at 31° from [101], 14.1 along b and 18.3 at 12° from [10−1], with a harmonic mean of 15.1."]}, "run_times": {"this_property": ["r²SCAN single point with band energies, 16 runs (14 atoms, 189 k-points): from 26 s (bands at 86 k-points) to 2.0 min (bands at 548 k-points) on 16 vCPUs (Intel Xeon), summing to 20 min.", "BoltzTraP2, band interpolation and Boltzmann transport, 4 runs (14 atoms, 4 bands): from 7 s (86 irreducible k-points) to 17 s (1,642 irreducible k-points) on 4 vCPUs (Intel Xeon), summing to 41 s.", "BoltzTraP2, band interpolation and Boltzmann transport (14 atoms, 4 bands, 4,704 irreducible k-points): 58 s on 32 vCPUs (AMD EPYC).", "Together these used 5.9 vCPU-hours."]}}